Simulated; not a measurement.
{"formula": "BaLaCoNbO6", "space_group": "P1", "property": "effective masses", "method": {"name": "r²SCAN+U without spin–orbit coupling or phonons, as the bare bands' conductivity masses, averaged over each edge's carriers at 300 K", "program": "The DFT code and BoltzTraP2 26.3.1"}, "notes": ["A carrier's mass is the harmonic mean over directions.", "The distance to the next band is the least at one k-point, among the states within 0.1 eV of the edge.", "The moments are held in their order, which a real crystal may have lost at 300 K. Another order, even of nearly the same energy, can halve or double a heavy mass.", "These masses can depend strongly on the U, and with the same U two codes differed by a quarter in one of our tests. Real carriers in such a crystal may hop as small polarons, which are left out.", "The remaining notes are on the crystal's structure and ground state.", "In our tests on oxides, the gap in r²SCAN with a U missed measured ones by 0.5 eV on average, and was about as often too wide as too narrow.", "r²SCAN+U can choose the wrong magnetic order, or give one to a crystal that really has none."], "caution": "Some of these results are doubtful; see the notes after them.", "structure": {"cell": {"a": 5.691, "b": 5.704, "c": 5.729, "alpha": 119.77, "beta": 119.71, "gamma": 90.15}, "sites": [["Ba", "1a", 0, 0, 0], ["La", "1a", 0.4925, 0.5171, 0.0044], ["Co", "1a", 0.2523, 0.7521, 0.5028], ["Nb", "1a", 0.7529, 0.2512, 0.5019], ["O", "1a", 0.0313, 0.4478, 0.496], ["O", "1a", 0.032, 0.505, 0.988], ["O", "1a", 0.4921, 0.97, 0.0157], ["O", "1a", 0.498, 0.0973, 0.5784], ["O", "1a", 0.5379, 0.5172, 0.4672], ["O", "1a", 0.9293, 0.9413, 0.4674]], "relaxed_in": "r²SCAN+U (U = 2.3 eV on Co)", "starting_structure": "a calculated one from the Alexandria database"}, "values": {"electron_mass_mₑ": 2.9, "electron_masses_by_direction_mₑ": {"at 2° from [101]": 1.4, "at 15° from [011]": 4.7, "at 12° from [11−1]": 9.3}, "electron_density_of_states_mass_mₑ": 4.7, "effective_density_of_conduction_states_at_300_K_per_cm3": 2.6e+20, "distance_to_the_next_conduction_band_of_its_spin_eV": 0.29, "hole_mass_mₑ": 4.8, "hole_masses_by_direction_mₑ": {"at 14° from [10−1]": 3.2, "at 9° from [101]": 4.1, "at 15° from the normal to the ac plane": 12}, "hole_density_of_states_mass_mₑ": 5.8, "effective_density_of_valence_states_at_300_K_per_cm3": 3.5e+20, "distance_to_the_next_valence_band_of_its_spin_eV": 0.07}, "ground_state": {"method": "r²SCAN+U", "program": "dft", "energy_above_hull_meV_per_atom": 26, "magnetic_order": "antiferromagnetic"}, "notes_on_the_results": {"notes": ["The magnetic cell is twice as large as the crystal's primitive cell. That folds the bands, so the next band can be the same one, brought from another wavevector."], "on_the_method": {"known_error": "We have no test on magnets or on bands as narrow as its holes', whose masses depend strongly on the functional and the U, and whose real carriers often hop as small polarons."}}, "run_times": {"this_property": ["r²SCAN+U single point with band energies, 6 runs (20 atoms, 180 k-points, spin-polarised): from 47 s (bands at 1 k-point) to 2.2 min (bands at 320 k-points) on 16 vCPUs (AMD EPYC), summing to 9.3 min.", "BoltzTraP2, band interpolation and Boltzmann transport (20 atoms, 12 bands, 494 irreducible k-points): 13 s on 4 vCPUs (Intel Xeon).", "Together these used 2.5 vCPU-hours."]}}